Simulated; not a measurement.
{"formula": "La2S3", "space_group": "Ia-3", "property": "band gap under pressure", "method": {"name": "r²SCAN+rVV10, from cells of slightly less and more volume with the shape and atoms relaxed, at 0 K", "program": "dft", "known_error": "In our tests of r²SCAN on nine mostly stiff crystals without moments, the gap's dE/d ln V was on average 1.0 eV from the measured one and its dE/dP 7 meV per GPa, though a soft crystal's error per GPa can be many times that."}, "notes": ["The remaining notes are on the crystal's structure and ground state.", "The gap in r²SCAN+rVV10 is typically 20 to 30% too narrow, by our tests."], "structure": {"cell": {"a": 13.396}, "sites": [["La", "8a", 0, 0, 0], ["La", "24d", 0.2913, 0, 0.25], ["S", "48e", 0.094, 0.1417, 0.6317]], "relaxed_in": "r²SCAN+rVV10", "starting_structure": "a guess, made by putting other elements into another crystal's structure, and relaxing or resizing it with learned potentials"}, "values": {"gap_slope_with_pressure_meV_per_GPa": -25.4, "gap_slope_with_log_volume_eV": 1.54, "least_direct_gap_slope_with_log_volume_eV": 1.27, "hydrostatic_bulk_modulus_GPa": 60.8}, "ground_state": {"method": "r²SCAN+rVV10", "program": "dft", "energy_above_hull_meV_per_atom": 73, "band_gap_eV": 2.79, "magnetic_order": "none"}, "notes_on_the_results": {"notes": ["With 2% less and more volume (steps of 0.02 in ln V), and the shape and atoms relaxed, the pressure changes by +1.26 and −1.17 GPa, which is a bulk modulus of 60.8 GPa.", "The r²SCAN+rVV10 gap changes by −33 meV when squeezed and by +29 meV when stretched, so dE/d ln V is 1.54 eV and dE/dP is −25.4 meV per GPa.", "The least direct gap changes by −27 meV when squeezed and by +24 meV when stretched, so its dE/d ln V is 1.27 eV and its dE/dP is −20.9 meV per GPa.", "The remaining notes are on the crystal's structure and ground state.", "The crystal lies 73 meV per atom above another structure of this formula, a measured one (COD 1527122) in space group Pnma."]}, "run_times": {"this_property": ["r²SCAN+rVV10 relaxation in a fixed cell, 3 runs (40 atoms, 32 k-points): from 27 s (2 steps) to 47 s (3 steps) on 16 vCPUs (Intel Xeon), summing to 1.9 min.", "r²SCAN+rVV10 single point with band energies, 3 runs (40 atoms, 2×2×2 k-mesh, bands at 20 k-points): 44 to 47 s each on 16 vCPUs (Intel Xeon), summing to 2.3 min.", "Together these used 67 vCPU-minutes."]}}